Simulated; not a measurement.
{"formula": "TlPbYBr6", "space_group": "P-31c", "property": "relaxed structure and formation energy", "method": {"name": "r²SCAN+rVV10", "program": "dft"}, "notes": ["A learned potential took the relaxation's first steps, and DFT finished it. No distortion of lower symmetry was looked for, except any that an order of spins or orbitals brings, so the crystal may be unstable against one.", "The values with spin–orbit coupling rest on a further run, with no atom moved. All the others leave it out. In our tests on four compounds of Pb, formation energies lay 0.12 eV per atom below measured enthalpies on average without the coupling, and 0.03 below with it.", "The hull is built from a list of measured and predicted phases of these elements, in the same method. Most of those were relaxed by a learned potential and then loosely by DFT, which in a few left the potential's cell as it was.", "In our tests the cohesive energies of 22 transition metals missed by 0.4 eV per atom on average, and a compound carries its elements' errors in proportion.", "Without spin–orbit coupling, which lowers free atoms of Tl, Pb, Bi and Po, the cohesive energy is too high.", "Our list of phases has no other structure of this formula, so none was compared.", "The gap of a halide in r²SCAN+rVV10 is typically 25 to 35% too narrow, by our tests.", "With spin–orbit coupling a gap in r²SCAN+rVV10 is usually too narrow, so it needn't be nearer the real one than the gap without."], "structure": {"cell": {"a": 7.558, "c": 13.438}, "sites": [["Tl", "2b", 0, 0, 0], ["Pb", "2c", "1/3", "2/3", 0.25], ["Y", "2d", "2/3", "1/3", 0.25], ["Br", "12i", 0.022, 0.3781, 0.6283]], "relaxed_in": "r²SCAN+rVV10", "before_relaxation": {"source": "a calculated one from the Alexandria database", "space_group": "P-31c", "cell": {"a": 7.643, "c": 14.232}, "sites": [["Tl", "2b", 0, 0, 0], ["Pb", "2c", "1/3", "2/3", 0.25], ["Y", "2d", "2/3", "1/3", 0.25], ["Br", "12i", 0.0232, 0.3761, 0.6347]]}}, "values": {"formation_energy_eV_per_atom": -1.493, "energy_above_hull_meV_per_atom": 37, "cohesive_energy_eV_per_atom": 3.57, "band_gap_eV": 3.87, "gap_is_direct": true, "least_direct_gap_eV": 3.87, "density_g_per_cm3": 4.9, "volume_Å3_per_atom": 36.93, "magnetic_order": "none", "formation_energy_with_spin_orbit_eV_per_atom": -1.44, "band_gap_with_spin_orbit_eV": 3.12, "least_direct_gap_with_spin_orbit_eV": 3.12, "dimensions_of_bonding": 3, "is_polar": false, "nearest_neighbours_Å": {"Y–Br": 2.8, "Pb–Br": 3.02, "Tl–Br": 3.27}, "neighbours": {"Tl": "6 Br at 3.27 Å [TlBr₆ octahedron, angles 85 to 95°]", "Pb": "6 Br at 3.02 Å [PbBr₆ octahedron, angles 79 to 95°]", "Y": "6 Br at 2.80 Å [YBr₆ octahedron, angles 87 to 95°]", "Br": "1 Y at 2.80 Å, 1 Pb at 3.02 Å and 1 Tl at 3.27 Å"}, "lowest_mixture_of_other_formulas": [{"formula": "Tl2YBr5", "space_group": "Pnma", "share_of_atoms": 0.444, "formation_energy_eV_per_atom": -1.586, "structure_is_by_analogy": true}, {"formula": "PbBr2", "space_group": "Pnma", "share_of_atoms": 0.333, "formation_energy_eV_per_atom": -1.055, "structure_is_from": "the Materials Project"}, {"formula": "YBr3", "space_group": "C2/m", "share_of_atoms": 0.222, "formation_energy_eV_per_atom": -2.13, "structure_is_from": "the Materials Project"}], "energy_above_that_mixture_meV_per_atom": 37}, "notes_on_the_results": {"notes": ["Through its 6 Br, Tl shares corners with 6 Pb and 6 Y. Through its 6 Br, Pb shares edges with 3 Y, and corners with 6 Tl. Through its 6 Br, Y shares edges with 3 Pb, and corners with 6 Tl.", "The formation energy is relative to hcp Tl, fcc Pb, hcp Y (ferromagnetic in r²SCAN+rVV10, unlike the real metal; the moments lower that metal by about 40 meV per Y atom) and solid Br₂.", "No moments survive from a start with parallel spins.", "The band gap is direct, at Γ. The conduction bands are as low at a point near k = (0.37, 0.27, 0.16), to within 0.01 eV. Here k is in the reciprocal axes of the conventional cell."], "on_the_method": {"known_error": "On compounds with a large volume per atom in our tests, it missed measured formation enthalpies by 0.06 eV per atom and volumes by 1.7% on average. Its competing phases and elements may have used any of our builds. Put on one zero, their energies agreed within 0.13 meV per atom in nine of ten, but about one magnetic run in fifty ended in another state."}}, "run_times": {"relaxation_and_ground_state": ["The learned potential PET-MAD, first guess at the structure, which DFT may not use (18 atoms): 9 s on 4 vCPUs (AMD EPYC).", "r²SCAN+rVV10 single point, 2 runs (18 atoms): 10 s (12 k-points) and 30 s (18 k-points, spin-polarised) on 4 vCPUs (Intel Xeon).", "r²SCAN+rVV10 relaxation, 2 runs (18 atoms): 6 s (75 k-points, 2 steps) and 10 s (18 k-points, 7 steps) on 16 vCPUs (AMD EPYC).", "r²SCAN+rVV10 single point with band energies, 4 runs (18 atoms, 18 k-points): from 6 s to 12 s (both of those: bands at 19 k-points) on 16 vCPUs, summing to 38 s.", "r²SCAN+rVV10+SOC single point with band energies, 2 runs (18 atoms, 12 k-points): 10 s (bands at 8 k-points) and 17 s (with a search for the band edges over many further k-points) on 16 vCPUs (AMD EPYC).", "Together these used 25 vCPU-minutes."]}}